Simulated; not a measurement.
{"formula": "Hf2N2S", "space_group": "Immm", "property": "point defect", "of": {"defect": "interstitial S"}, "method": {"name": "r²SCAN supercell at one k-point, searched from several starting structures in PBEsol, corrected for its size, and set against HSE06's band edges", "program": "VASP 6.6.1, with our DFT code for the band edges and the permittivity, and pydefect 0.10.1 for the correction"}, "notes": ["Charges from 0 to −2 were calculated, in a supercell of 60 atoms whose images lie 10.7 Å apart. There, at one mean-value k-point, away from Γ, VASP relaxed twelve defect structures with PBEsol, and then, with r²SCAN, the best at each charge that the defect held. A relaxation stops, often at its first step in the second functional, once it is predicted to gain under 4 meV more in the first or 8 meV in the second, and that gain is counted. One that runs out of steps may have up to 50 meV left. The size correction (after Kumagai and Oba) uses a static permittivity of 11 to 45 by axis.", "The remaining notes are on the crystal's structure and ground state.", "A real form can lie above another if it is made at high pressure or temperature. DFT can also misrank two forms, as r²SCAN puts rutile above anatase, and hcp Co above bcc.", "The gap in r²SCAN is typically 20 to 30% too narrow, by our tests."], "caution": "The crystal's structure or ground state is in some doubt; see the notes after the results.", "structure": {"cell": {"a": 3.504, "b": 4.13, "c": 11.454}, "sites": [["Hf", "4i", 0, 0, 0.174], ["N", "4j", 0.5, 0, 0.2786], ["S", "2b", 0, 0.5, 0.5]], "relaxed_in": "r²SCAN", "starting_structure": "a calculated one from the Materials Project"}, "values": {"host_band_gap_eV": 3.2, "stable_charges": [0, -2], "further_charges_may_be_stable": true, "transition_levels": [{"charges": "0/-2", "above_valence_band_eV": 1.98, "below_conduction_band_eV": 1.22}], "formation_energy_with_fermi_level_at_valence_band_top_eV": {"0": 1.65, "-1": 3.94, "-2": 5.62}, "formation_energy_with_fermi_level_in_mid_gap_eV": 1.65, "growth_for_these_energies": {"favours_the_defect": "most", "chemical_potentials_from_elements_at_0_K_eV": {"S": -1.04}, "in_equilibrium_with": ["N₂ gas at 1000 K and 1 bar", "solid HfS₂ from the Materials Project"]}, "opposite_growth": {"chemical_potentials_from_elements_at_0_K_eV": {"S": -2.09}, "in_equilibrium_with": ["solid HfN from OQMD"], "adds_to_formation_energy_eV": 1.05}, "capture_of_a_carrier": {"charge_before": -2, "captures": "hole", "zero_phonon_line_eV": 1.68, "relaxation_energy_eV": 1.2, "mean_phonon_energy_meV": null, "huang_rhys_factor": null, "classical_barrier_to_nonradiative_capture_eV": null, "emission_peak_if_radiative_eV": null, "emission_width_at_300_K_eV": null}}, "ground_state": {"method": "r²SCAN", "program": "our DFT code", "energy_above_hull_meV_per_atom": 44, "magnetic_order": "none"}, "notes_on_the_results": {"notes": ["Aligned by the mean electrostatic potential, HSE06's valence-band top lies 0.43 eV below r²SCAN's, and its conduction-band bottom 0.27 eV above r²SCAN's, whose gap is 2.51 eV with the supercell's settings. These values leave out spin–orbit coupling, which hardly changes the ground state's gap. Unless it is said below, a deep level stays put while those edges move, so its depth changes by that edge's shift.", "The level (0/−2) takes more than one electron at once (negative U), and there the charge −1 lies 0.31 eV higher.", "At a charge of −2, it has 4 Hf at 2.74 Å, 2 N at 2.76 Å and 2 S at 3.16 Å, and 2 S atoms have moved 0.7 Å away from it. At a charge of 0, it has 1 S at 2.13 Å, and one S atom has moved 1.1 Å away from it.", "From its element at 0 K, whatever else that would form, it costs 1.04 eV less.", "At a charge of −2 the defect can capture a hole from the valence-band top, which frees 1.68 eV. The atoms then rearrange, by 31.3 amu^½ Å in mass-weighted distance, and give 1.20 eV to phonons, so the emission peaks at 0.47 eV. Of that relaxation, 0.17 eV is the correction for the cell's size, mostly for the ions' polarisation beyond it. The motion and its forces are only those within the cell. An atom moves by 1.5 Å or more, so that distance is too long if a like site lies nearer. By the forces that set off that motion, the phonons' mean energy is 17 meV, and so the Huang–Rhys factor is 69. That makes the band 0.34 eV wide at half its height in the cold, and 0.60 eV at 300 K. The two states' parabolas cross 0.05 eV up, which is the classical barrier to capture without light. Any error in HSE06's gap passes into these energies. This capture is at the level (−1/−2), 1.68 eV above the valence-band top and 1.53 eV below the conduction-band bottom. That isn't among the levels above, since the state at a charge of −1 misses being stable by 0.31 eV where it comes nearest. In that state, with one unpaired electron and 79% of the atoms' spin on two S, it has 1 S at 2.52 Å and 4 Hf at 2.83 Å, and one S atom has moved 1.3 Å away from it. One pair of parabolas doesn't describe so long a move, so the phonons' energy, the Huang–Rhys factor and the barrier can't be trusted. By these energies so much of what the capture frees goes to phonons that it would hardly give light, so its peak and width are only for information. In our tests in GaN, this method's emission peaks were 0.15 to 0.9 eV too low.", "No run was made at a positive charge, since the search stops where PBEsol shows no level of the defect's own for more holes, so such a state isn't ruled out.", "N₂ is taken as no richer than at 1000 K and 1 bar, and all else is at 0 K. With the Fermi level less than 0.40 eV below the conduction-band bottom its energy is below zero, so it would form until it had pushed the Fermi level back.", "Each charge's spin was chosen at a k-point that splits degenerate levels, and in PBEsol unless another came close there, so a higher one may be the true one. Only its likeliest places were calculated, so a lower one may have been missed. Only the nearest neighbours are listed, so longer bonds may be left out. HSE06 often makes so wide a gap too narrow, by a few tenths of an eV or, in the widest, by over 2 eV, so levels may lie further from one edge or both than is given, and one just inside the true gap may be missed. The edges' error also passes into the formation energies of charged states, and of those with a shallow or localised carrier.", "The remaining notes are on the crystal's structure and ground state.", "The crystal lies 44 meV per atom above another structure of this formula, one built by analogy with a form of Zr₂N₂S, in space group P6_3/mmc."], "on_the_method": {"known_error": "This sort of defect wasn't checked systematically, but donors' levels deeper than 0.1 eV were 0.4 eV from measured ones on average, and anion vacancies' 0.6 eV; formation energies were 0.5 eV off for Schottky and Frenkel pairs, nearly all in halides, and a like calculation of neutral oxygen vacancies was 0.8 eV off."}}, "run_times": {"this_property": ["Our DFT code, r²SCAN single point (5 atoms, 144 k-points): 6 s on 4 vCPUs (AMD EPYC).", "Our DFT code, HSE06 single point with band energies (5 atoms, 144 k-points, bands at 3 k-points): 44 s on 16 vCPUs (AMD EPYC).", "Our DFT code, r²SCAN single point with band energies (5 atoms, 243 k-points, bands at 4 k-points): 6 s on 4 vCPUs (AMD EPYC).", "Our DFT code, r²SCAN DFPT Γ-point phonons, permittivity and Born charges with their ground state (5 atoms, 200 k-points, further k-points of its own for the field's response): 25 s on 16 vCPUs (AMD EPYC).", "pydefect, finite-size charge corrections, 15 runs: 2 to 3 s each on 4 vCPUs (AMD EPYC), summing to 37 s.", "Its runs, timed or not, include those on the perfect crystal, and any on an element, but not those behind its hull of competing phases."]}}